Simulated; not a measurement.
{"material": "amorphous Si₆₇H₃₃ at 1.836 g/cm³", "nominal_atomic_percent": {"H": 33.0, "Si": 67.0}, "how_its_cells_were_made": "Learned potentials (NEPs) cooled 6 melts of about 129 atoms (starting temperature 2100 to 2400 K) at 4.7 to 21 K/ps, at the stated density. Of several coolings of each, the amorphous one of lowest energy was annealed by the learned potential PET-MAD. The amorphous ones were 6 from NEP89. VASP, in r²SCAN+rVV10 without spin, then relaxed each glass's atoms at 0 K. Springs hindered gas molecules from forming while it was hot. The density is an input. So fast a quench leaves far more dangling bonds than a real film has, and the composition may really crystallise or unmix.", "caution": "Some of these results are doubtful; see the notes after them.", "remarks": ["Some of these results are doubtful; see the notes after them."], "cells": 4, "density": {"method": "It's an input.", "g_per_cm3": 1.84}, "pressure": {"method": "The static pressure at that density, in r²SCAN+rVV10 by our DFT code.", "known_error": "It was within 1.5 GPa of VASP's in 19 films. It depends on the quench, and isn't a prediction of a deposited film's stress.", "gpa": 0.2}, "thermal_conductivity": {"method": "Calculated by the harmonic theory of Allen and Feldman, in r²SCAN+rVV10 without spin, by our plane-wave PAW DFT code. That relaxed each cell's atoms again at its volume, to 0.003 eV/Å, and found its force constants by perturbation theory, at 500 eV and the k-point (¼, ¼, ¼). They were interpolated to 4×4×4 wavevectors, with the long-ranged forces of the Born charges. Those forces are left out in cells 1, 2 and 3, and the levels there are smeared by 0.05 eV. A mode's diffusivity sums its couplings to the others by the heat flux, and we gave that sum's delta function a Gaussian's standard deviation of 1.1 meV, which is four spacings of the lower half of the modes. The modes have Bose–Einstein statistics, and the structure is frozen at every temperature. Anharmonicity, the long free paths of sound waves, any electrons' heat and a film's interfaces are left out.", "known_error": "It failed its check, and can read far too low. For 17 films of silicon nitride, silicon and carbon at room temperature, it gave a median 0.7 of the measured value, and 0.4 to 1.0 for eight in ten. It told them apart no better than one constant does. Hydrogenated silicon came out at a third of the measured value, and a bulk diamond-like carbon at under a tenth. Three carbon films read 0.8 to 1.5 at room temperature, and 0.4 to 0.9 at 100 K.", "numerical_tests": "In tests on ten networks' cells, more k-points moved the value at 300 K by 1% or less, and the Born charges' forces by up to 3%. Twice the atoms raised silicon's by 11%. VASP's force constants, with our own sum, agreed within about 1% in one cell.", "cautions": ["Some of these results are doubtful; see the notes after them."], "at_300_k_w_per_m_k": 0.468, "its_standard_error_over_the_cells": 0.01, "by_cell_at_300_k_w_per_m_k": {"1": 0.494, "2": 0.467, "3": 0.449, "4": 0.461}, "thermal_diffusivity_at_300_k_mm2_per_s": 0.296, "by_temperature_w_per_m_k": {"100 K": 0.289, "150 K": 0.369, "200 K": 0.418, "250 K": 0.448, "300 K": 0.468, "400 K": 0.491, "500 K": 0.503, "600 K": 0.51}, "notes_on_the_results": {"cautions": ["In cell 1, halving or doubling the Gaussian changes the value at 100 K by 11%.", "Cell 1: Its response to a field was very uneven, or off by over 10% by the program's estimate, so it was run again without the field."]}}, "minimum_thermal_conductivity": {"method": "Cahill and Pohl's formula, for comparison, with the speeds of sound from Voigt's averages of VASP's r²SCAN+rVV10 elastic constants. For those a learned potential proposed how the ions follow a strain.", "known_error": "For 17 films, the value at 300 K was a median 0.75 of the measured one, and 0.55 to 1.5 for eight in ten. It told them apart no better than one constant does.", "longitudinal_and_transverse_speeds_km_per_s": [6.02, 3.57], "at_300_k_w_per_m_k": 0.96, "at_high_temperature_w_per_m_k": 1.1}, "thermodynamics": {"method": "Our harmonic sums over the same r²SCAN+rVV10 modes of our DFT code, at constant volume.", "known_error": "They weren't checked against measurements. They leave out anharmonicity, expansion, the glass transition and the configurational entropy.", "heat_capacity_j_per_g_k": {"100 K": 0.331, "150 K": 0.512, "200 K": 0.662, "250 K": 0.776, "300 K": 0.86, "400 K": 0.97, "500 K": 1.04, "600 K": 1.09}, "vibrational_entropy_at_300_k_j_per_k_and_mole_of_atoms": 16.4, "zero_point_energy_mev_per_atom": 107.0}, "vibrations": {"method": "Our sums over the same harmonic r²SCAN+rVV10 modes and Allen–Feldman diffusivities of our DFT code, with the cells pooled. A participation ratio is 1 where all atoms share a mode's energy equally.", "known_error": "They weren't checked against measurements. In four cells of various glasses, VASP's wavenumbers agreed within about 5 cm⁻¹ (root mean square). So small a cell describes the lowest band poorly, and overstates a localised mode's participation ratio.", "columns": ["per cent of the modes", "their mean diffusivity in mm²/s", "per cent of the conductivity at 300 K", "their mean participation ratio at Γ", "per cent of the infrared intensity at Γ, by the Born charges of cell 4"], "by_wavenumber_per_cm": {"0 to 100": [5.6, 0.856, 24.5, 0.31, 0.1], "100 to 200": [19.8, 0.429, 41.7, 0.39, 1.8], "200 to 300": [8.3, 0.334, 12.6, 0.29, 1.0], "300 to 400": [11.6, 0.231, 10.8, 0.34, 1.9], "400 to 500": [18.9, 0.113, 7.6, 0.28, 2.4], "500 to 600": [9.3, 0.041, 1.1, 0.09, 11.7], "600 to 700": [10.1, 0.061, 1.5, 0.07, 27.3], "700 to 800": [3.0, 0.025, 0.2, 0.04, 4.8], "800 to 900": [1.6, 0.004, 0.0, 0.03, 3.1], "900 to 1000": [0.8, 0.007, 0.0, 0.02, 8.5], "1000 to 1100": [0.1, 0.0, 0.0, 0.01, 0.0], "1400 to 1500": [0.1, 0.118, 0.0, 0.01, 15.4], "1500 to 1600": [0.1, 0.0, 0.0, 0.01, 0.0], "1700 to 1800": [0.1, 0.0, 0.0, 0.01, 0.0], "2000 to 2100": [1.0, 0.004, 0.0, 0.01, 3.6], "2100 to 2200": [8.3, 0.006, 0.0, 0.02, 17.0], "2200 to 2300": [1.5, 0.004, 0.0, 0.02, 1.4]}}, "notes_on_the_results": {"caution": ["Some or all of this glass's cells have partly unmixed, into domains about as wide as a cell. So the values can depend on the cell's size, and needn't be a uniform glass's."], "remarks": ["At this density 2 of the 6 melts ended with a large hole, or with no network that runs through the cell in all three directions, and are left out."]}, "run_times": ["r²SCAN+rVV10 relaxation, perturbation theory with a field and Allen–Feldman sums in our DFT code, 2 runs (128 atoms): 2,043 to 2,186 s each on 16 vCPUs (AMD EPYC).", "r²SCAN+rVV10 relaxation, perturbation theory and Allen–Feldman sums in our DFT code, 3 runs (128 to 132 atoms): 1,731 to 2,258 s each on 16 vCPUs (AMD EPYC)."]}